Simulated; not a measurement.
{"formula": "In4GeS4", "space_group": "Pa-3", "property": "electric field gradients and quadrupole couplings", "method": {"name": "r²SCAN", "program": "dft", "known_error": "In our tests on 74 crystals, 83 quadrupole couplings of various elements lay typically 10% from the measured ones, and within 25% four times in five, though small ones can be far off."}, "notes": ["The gradients are for atoms at rest. Vzz is the tensor's principal value of largest size. A coupling is the size of eQVzz/h, for the isotope's tabulated quadrupole moment Q (Stone, IAEA, INDC(NDS)-0833, 2021). A site's number counts its element's sites in the structure's order.", "Spin–orbit coupling is left out, which can move the gradients at and beside In. In our tests it moved some heavy elements' by next to nothing, and Bi's in Bi₂Se₃ by over half.", "The remaining notes are on the crystal's structure and ground state.", "The gap in r²SCAN is typically 20 to 30% too narrow, by our tests."], "caution": "Some of these results are doubtful; see the notes after them.", "values": {"sites": {"In1": {"Vzz_1e21_V_per_m2": -14.0, "asymmetry": 0.0, "Vzz_axis": "along ⟨111⟩ (towards a neighbouring Ge)", "isotope": "115In", "quadrupole_coupling_size_MHz": 261, "highest_NQR_line_MHz": 43.5}, "In2": {"Vzz_1e21_V_per_m2": -14.5, "asymmetry": 0.2, "Vzz_axis": "towards a neighbouring Ge", "isotope": "115In", "quadrupole_coupling_size_MHz": 270, "highest_NQR_line_MHz": 44.9}, "Ge": {"Vzz_1e21_V_per_m2": -0.63, "asymmetry": 0.0, "isotope": "73Ge", "quadrupole_coupling_size_MHz": 3.0, "highest_NQR_line_MHz": 0.5}, "S1": {"Vzz_1e21_V_per_m2": -8.21, "asymmetry": 0.0, "isotope": "33S", "quadrupole_coupling_size_MHz": 13.8, "highest_NQR_line_MHz": 6.88}, "S2": {"Vzz_1e21_V_per_m2": -5.14, "asymmetry": 0.82, "isotope": "33S", "quadrupole_coupling_size_MHz": 8.63, "highest_NQR_line_MHz": 4.77}}}, "structure": {"cell": {"a": 12.304}, "sites": [["In", "8c", 0.2237, 0.2237, 0.2237], ["In", "24d", 0.0355, 0.5603, 0.7256], ["Ge", "8c", 0.1009, 0.1009, 0.1009], ["S", "8c", 0.4234, 0.4234, 0.4234], ["S", "24d", 0.0771, 0.7464, 0.1691]], "relaxed_in": "r²SCAN", "starting_structure": "a measured one from the Crystallography Open Database"}, "ground_state": {"method": "r²SCAN", "program": "dft", "energy_above_hull_meV_per_atom": 0, "magnetic_order": "none"}, "notes_on_the_results": {"notes": ["By Löwdin's projections, In1's p orbital along the axis of Vzz holds 0.59 electrons, and the two across it 0.45 each on average; In2's p orbital along the axis of Vzz holds 0.62 electrons, and the two across it 0.45 each on average. These counts move charge from anions to cations, so they compare only between sites with like neighbours, and to about 0.03 electron. In our tests an imbalance of under 0.2 electron followed the gradient poorly.", "Where the asymmetry is near 1, Vzz's sign and axis say little."]}, "run_times": {"this_property": ["r²SCAN single point with electric field gradients (72 atoms, 3×3×3 k-mesh): 23 s on 16 vCPUs (AMD EPYC).", "r²SCAN single point (72 atoms, 3×3×3 k-mesh): 41 s on 16 vCPUs (AMD EPYC).", "Together these used 17 vCPU-minutes."]}}